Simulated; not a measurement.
{"formula": "Bi3InTe6", "space_group": "R3m", "property": "piezoelectric response", "method": {"name": "r²SCAN+rVV10, from the Berry phases and stresses of strained cells, the Born charges and the vibrations at Γ, at 0 K, with the response to a field in r²SCAN", "program": "dft", "known_error": "In our tests of r²SCAN on three crystals like wurtzite, d₃₃ was 2 to 20% from the measured one, and a soft crystal's coefficients, or those whose electrons' and atoms' parts largely cancel, can be much further off."}, "notes": ["The coefficients are the independent ones of one domain, in Voigt's notation, with x along a and y in the plane of a and b. e is for a held strain, and d for a free crystal.", "The remaining notes are on the crystal's structure and ground state.", "Without spin–orbit coupling, the gap in r²SCAN+rVV10 of a compound of Pb, Bi or Po can be far wider than the real one, as it is in PbTe and Bi₂Te₃.", "With spin–orbit coupling a gap in r²SCAN+rVV10 is usually too narrow, so it needn't be nearer the real one than the gap without."], "caution": "Some of these results are doubtful; see the notes after them.", "values": {"largest_longitudinal_e_C_per_m2": 3.04, "largest_longitudinal_d_pC_per_N": null, "largest_shear_d_pC_per_N": null, "size_of_hydrostatic_d_pC_per_N": 8.0, "largest_longitudinal_g_mV_m_per_N": 152, "largest_thickness_coupling_k2_percent": 21.9, "largest_shear_thickness_coupling_k2_percent": 39.2, "largest_clamped_film_e31f_C_per_m2": 4.72, "largest_harvesting_figure_GPa": null, "e_C_per_m2": {"e15": -1.92, "e22": 2.17, "e31": -0.21, "e33": -0.23}, "d_pC_per_N": null, "elastic_constants_GPa": {"C11": 58.5, "C12": 32.2, "C13": 18.7, "C33": 32.4, "C44": 7.0, "C14": -2.8}}, "structure": {"cell": {"a": 4.355, "c": 62.169}, "sites": [["Bi", "3a", 0, 0, 0], ["Bi", "3a", 0, 0, 0.1032], ["Bi", "3a", 0, 0, 0.5028], ["In", "3a", 0, 0, 0.6027], ["Te", "3a", 0, 0, 0.1972], ["Te", "3a", 0, 0, 0.3001], ["Te", "3a", 0, 0, 0.4086], ["Te", "3a", 0, 0, 0.6944], ["Te", "3a", 0, 0, 0.8028], ["Te", "3a", 0, 0, 0.9127]], "relaxed_in": "r²SCAN+rVV10", "starting_structure": "a calculated one, made by putting other elements into a structure from the Materials Project or the Crystallography Open Database and relaxing it with the learned potential PET-OMat"}, "ground_state": {"method": "r²SCAN+rVV10", "program": "dft", "energy_above_hull_meV_per_atom": 11, "magnetic_order": "none"}, "notes_on_the_results": {"notes": ["Strain coefficients, for a free crystal, as calculated but too unsure to count: d₁₅ = −372, d₂₂ = 122, d₃₁ = −1.1 and d₃₃ = −5.9 pC/N.", "The longitudinal e is largest in size along (x, y, z) = (0.00, −0.92, 0.39), at −3.04 C/m². Of that, −0.29 comes from the electrons with the atoms held, and −2.75 from the atoms' shifts, to which the vibration at 55 cm⁻¹ (58% Te and 42% Bi, by kinetic energy) gives −1.76.", "A plate's most nearly longitudinal thickness vibration has a coupling k² of up to 21.9%, with the plate's normal along (x, y, z) = (0.00, −0.75, 0.66). Along it, the static permittivity with the cell held is 67.9, and the stiffness against stretching is 38 GPa. A shear thickness vibration's k² is up to 39.2%, with the normal along (x, y, z) = (0.27, 0.87, 0.41). Its motion is along (x, y, z) = (0.76, −0.35, 0.55), with an e of 2.10 C/m² in size and a stiffness at zero field of 8.8 GPa. The static permittivity along that normal is 88.6.", "In a film that its substrate holds in the plane, the transverse coefficient e₃₁,f, which is the charge on its faces for a stretch in the plane, is up to 4.72 C/m² in size, with the film's normal along (x, y, z) = (0.00, −0.99, 0.10). With that normal, e₃₁,f is +4.72 C/m² for a stretch along (x, y, z) = (1.00, 0.00, 0.00), against +1.66 for one across that. Of the +4.72, +0.41 comes from the electrons with the atoms held, and +4.31 from the atoms' shifts, to which the vibration at 55 cm⁻¹ (58% Te and 42% Bi, by kinetic energy) gives +2.68. Its square over the permittivity is too unsure to count as a result, since a small error in the forces would change that by more than a quarter.", "The strain coefficients d are too unsure to count one by one, since together they would change by more than a quarter with C₁₁, C₂₂, … C₆₆ each 1 GPa stiffer and the vibrations stiffer by their likely error. Most of that change comes from the vibrations, the lowest of which is at 16 cm⁻¹. So stiffened, the largest longitudinal d would be 132 pC/N and the largest shear coefficient would be 263 pC/N. A plate's largest voltage coefficient g is less sensitive, and is 152 mV m/N in size, with the field along (x, y, z) = (0.00, −0.65, 0.76). The hydrostatic coefficient, which is the polarisation that an equal pressure on all sides gives, is less sensitive, and is 8.0 pC/N in size. For a field along the polar axis, in whichever sense gives the larger result, the least of the three principal strain coefficients is 1.1 pC/N, so the crystal swells in every direction.", "Those oversensitive figures came out as follows: e₃₁,f²/ε 16.6 GPa, the largest longitudinal d 221.2 pC/N and the largest shear coefficient 444.7 pC/N.", "The lowest vibration at Γ, at 16 cm⁻¹, is too near zero to tell whether the crystal would distort.", "Spin–orbit coupling closes the gap in r²SCAN+rVV10, so these values, which leave it out, may be far off."]}, "run_times": {"this_property": ["r²SCAN+rVV10 finite-difference Γ-point phonons with their ground state, 2 runs (10 atoms): 2.5 min (169 k-points) and 5.3 min (484 k-points) on 16 vCPUs (AMD EPYC).", "r²SCAN DFPT permittivity and Born charges with their ground state (10 atoms, 169 k-points, 484-point k-mesh for the density and further k-points of its own for the field's response): 4.2 min on 16 vCPUs (AMD EPYC).", "r²SCAN+rVV10 single point with Berry-phase polarisation, 5 runs (10 atoms, 11×11×11 k-mesh): 3.3 to 7.8 min each on 16 vCPUs, summing to 30 min.", "Together these used 11 vCPU-hours."]}}